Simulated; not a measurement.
{"formula": "Sc3IrGe2", "space_group": "Pnma", "property": "electric field gradients and quadrupole couplings", "method": {"name": "r²SCAN", "program": "dft", "known_error": "These runs use's own PAW data, which differ from the ground state's."}, "notes": ["The gradients are for atoms at rest. Vzz is the tensor's principal value of largest size. A coupling is the size of eQVzz/h, for the isotope's tabulated quadrupole moment Q (Stone, IAEA, INDC(NDS)-0833, 2021). A site's number counts its element's sites in the structure's order.", "Spin–orbit coupling is left out, which can move the gradients at and beside Ir. In our tests it moved some heavy elements' by next to nothing, and Bi's in Bi₂Se₃ by over half."], "caution": "Some of these results are doubtful; see the notes after them.", "structure": {"cell": {"a": 11.034, "b": 4.131, "c": 10.202}, "sites": [["Sc", "4c", 0.0524, 0.25, 0.1302], ["Sc", "4c", 0.2338, 0.25, 0.7999], ["Sc", "4c", 0.368, 0.25, 0.0604], ["Ir", "4c", 0.1248, 0.25, 0.3783], ["Ge", "4c", 0.003, 0.25, 0.6839], ["Ge", "4c", 0.3195, 0.25, 0.5089]], "relaxed_in": "r²SCAN", "starting_structure": "a calculated one from the Alexandria database"}, "values": {"sites": {"Sc1": {"Vzz_1e21_V_per_m2": -2.5, "asymmetry": 0.23, "isotope": "45Sc", "quadrupole_coupling_size_MHz": 13.3, "highest_NQR_line_MHz": 2.84}, "Sc2": {"Vzz_1e21_V_per_m2": 3.15, "asymmetry": 0.96, "isotope": "45Sc", "quadrupole_coupling_size_MHz": 16.8, "highest_NQR_line_MHz": 3.23}, "Sc3": {"Vzz_1e21_V_per_m2": 2.52, "asymmetry": 0.33, "isotope": "45Sc", "quadrupole_coupling_size_MHz": 13.4, "highest_NQR_line_MHz": 2.84}, "Ir": {"Vzz_1e21_V_per_m2": 46.1, "asymmetry": 0.12, "Vzz_axis": "at 81° to its shortest bond (to Ge)", "isotope": "191Ir", "quadrupole_coupling_size_MHz": 910, "highest_NQR_line_MHz": 456}, "Ge1": {"Vzz_1e21_V_per_m2": 5.66, "asymmetry": 0.63, "isotope": "73Ge", "quadrupole_coupling_size_MHz": 26.8, "highest_NQR_line_MHz": 4.32}, "Ge2": {"Vzz_1e21_V_per_m2": 3.84, "asymmetry": 0.18, "isotope": "73Ge", "quadrupole_coupling_size_MHz": 18.2, "highest_NQR_line_MHz": 3.02}}}, "ground_state": {"method": "r²SCAN", "program": "dft", "energy_above_hull_meV_per_atom": 67, "magnetic_order": "none"}, "notes_on_the_results": {"notes": ["Among the atoms of Ir, Vzz lies along 2 different directions.", "By Löwdin's projections in the DFT code, Ir's d orbitals hold 8.10 electrons, and dxy + dx²−y² − (dxz + dyz)/2 − dz² is −0.04, with z along the axis of Vzz. These counts move charge from anions to cations, so they compare only between sites with like neighbours, and to about 0.03 electron. A positive imbalance makes Vzz more positive, but uneven p orbitals, which aren't counted, often outweigh it.", "The gradient at Ir is less sure than the known error says.", "At Sc1, Sc2, Sc3, Ge1 and Ge2, a coarser mesh of k-points may change the gradient by up to a quarter, or by 0.04 × 10²¹ V/m² where it is small.", "Where the asymmetry is near 1, Vzz's sign and axis say little."]}, "run_times": {"this_property": ["r²SCAN single point with electric field gradients (24 atoms, 384 k-points): 2.2 min on 4 vCPUs (Intel Xeon).", "r²SCAN single point with electric field gradients on a coarser k-mesh as a check (24 atoms, 216 k-points): 78 s on 4 vCPUs (Intel Xeon).", "r²SCAN single point (24 atoms, 216 k-points): 56 s on 16 vCPUs (Intel Xeon).", "Together these used 29 vCPU-minutes."]}}